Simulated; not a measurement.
{"formula": "Hf2NbSb", "space_group": "P4/mmm", "property": "relaxed structure and formation energy", "method": {"name": "r²SCAN", "program": "dft", "known_error": "On compounds other than oxides and halides in our tests, it missed measured formation enthalpies by 0.06 eV per atom and volumes by 1.6% on average. Its competing phases and elements may have used any of our builds. Put on one zero, their energies agreed within 0.13 meV per atom in nine of ten, but about one magnetic run in fifty ended in another state."}, "notes": ["A learned potential took the relaxation's first steps, and DFT finished it. No distortion of lower symmetry was looked for, except any that an order of spins or orbitals brings, so the crystal may be unstable against one.", "The values with spin–orbit coupling rest on a further run, with no atom moved. All the others leave it out.", "The hull is built from a list of measured and predicted phases of these elements, in the same method. Most of those were relaxed by a learned potential and then loosely by DFT, which in a few left the potential's cell as it was.", "In our tests the cohesive energies of 22 transition metals missed by 0.4 eV per atom on average, and a compound carries its elements' errors in proportion.", "The states at the Fermi level are averaged over about 0.1 eV.", "The formation energy is relative to hcp Hf, bcc Nb and rhombohedral Sb.", "Our list of phases has no other structure of this formula, so none was compared."], "structure": {"cell": {"a": 3.636, "c": 6.24}, "sites": [["Hf", "2g", 0, 0, 0.2448], ["Nb", "1c", 0.5, 0.5, 0], ["Sb", "1d", 0.5, 0.5, 0.5]], "relaxed_in": "r²SCAN", "before_relaxation": {"source": "a calculated one from the Alexandria database", "space_group": "P4/mmm", "cell": {"a": 3.644, "c": 6.265}, "sites": [["Hf", "2g", 0, 0, 0.2441], ["Nb", "1c", 0.5, 0.5, 0], ["Sb", "1d", 0.5, 0.5, 0.5]]}}, "values": {"formation_energy_eV_per_atom": -0.382, "energy_above_hull_meV_per_atom": 31, "cohesive_energy_eV_per_atom": 5.81, "band_gap_eV": 0.0, "states_at_fermi_level_per_eV_per_atom": 0.58, "unenhanced_sommerfeld_coefficient_mJ_per_K2_per_mol_of_atoms": 1.36, "density_g_per_cm3": 11.5, "volume_Å3_per_atom": 20.63, "magnetic_order": "none", "formation_energy_with_spin_orbit_eV_per_atom": -0.384, "band_gap_with_spin_orbit_eV": 0.0, "states_at_fermi_level_with_spin_orbit_per_eV_per_atom": 0.59, "dimensions_of_bonding": 3, "is_polar": false, "nearest_neighbours_Å": {"Hf–Nb": 2.99, "Hf–Sb": 3.02}, "neighbours": {"Hf": "4 Nb at 2.99 Å, 4 Sb at 3.02 Å and 6 Hf (1 at 3.06, 1 at 3.18 and 4 at 3.64 Å)", "Nb": "8 Hf at 2.99 Å and 2 Sb at 3.12 Å", "Sb": "8 Hf at 3.02 Å and 2 Nb at 3.12 Å"}, "shortest_distances_of_other_pairs_Å": {"Nb–Nb": 3.64, "Sb–Sb": 3.64}, "lowest_mixture_of_other_formulas": [{"formula": "Hf3Sb", "space_group": "I-4", "share_of_atoms": 0.667, "formation_energy_eV_per_atom": -0.439, "structure_is_from": "the Materials Project"}, {"formula": "Nb3Sb", "space_group": "Pm-3n", "share_of_atoms": 0.333, "formation_energy_eV_per_atom": -0.364, "structure_is_from": "the Materials Project"}], "energy_above_that_mixture_meV_per_atom": 31}, "notes_on_the_results": {"notes": ["No lower state came from starting with parallel or opposed spins."]}, "run_times": {"relaxation_and_ground_state": ["The learned potential PET-MAD, first guess at the structure, which DFT may not use (4 atoms): 15 s on 4 vCPUs (AMD EPYC).", "r²SCAN single point, 12 runs: from 6 s (4 atoms, 384 k-points, light settings) to 29 s (8 atoms, 250 k-points, spin-polarised, light settings) on 4 vCPUs (AMD EPYC), summing to 2.6 min.", "r²SCAN relaxation (4 atoms, 432 k-points, 5 steps): 12 s on 4 vCPUs (AMD EPYC).", "r²SCAN relaxation (4 atoms, 2,592 k-points, 4 steps): 12 s on 16 vCPUs (AMD EPYC).", "r²SCAN single point with band energies (4 atoms, 512 k-points, bands at 242 k-points): 12 s on 4 vCPUs (AMD EPYC).", "r²SCAN single point with density of states (4 atoms, 1,728 k-points): 16 s on 4 vCPUs (AMD EPYC).", "r²SCAN+SOC single point with density of states (4 atoms, 1,728 k-points): 22 s on 16 vCPUs (AMD EPYC).", "Together these used 23 vCPU-minutes."]}}